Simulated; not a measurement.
{"material": "amorphous Si₆₀H₂₁N₁₉ at 2.312 g/cm³", "family": "covalent amorphous films", "design": {"base": "Si", "second": "H", "second_percent": 21, "third": "N", "third_percent": 19, "fourth": null, "fourth_percent": 0, "packing": 96}, "nominal_atomic_percent": {"H": 21.0, "N": 19.0, "Si": 60.0}, "method": "One cell of this glass, which learned potentials quenched from the melt and DFT then relaxed. One cell's values scatter about the glass's. Springs hindered gas molecules from forming while it was hot, and where there is Si they also hinder any O from bonding to C or H. The density is an input. So fast a quench leaves far more dangling bonds than a real film has, and the composition may really crystallise or unmix. VASP then calculated the cells in r²SCAN+rVV10 at one k-point, without spin. A learned potential proposes how the ions follow a strain or a field, and directions in which it slides are pinned. That can leave one cell's modulus a fifth too high. The moduli are Voigt's averages, an upper bound. Neighbours are counted within 0.4 Å of the sum of their covalent radii but not across four-membered rings, and their means are over the atoms other than hydrogen. The mean bond length averages each kind of bond's median, and leaves out bonds to hydrogen. The formation energy is from the elements' crystals and molecules, with no correction. The electrons' responses are plain r²SCAN's. The spectrum is of independent electrons on a finer mesh, with the empty bands raised by HSE06's shift. The index is at 633 nm, from ε∞ in a finite field, with that spectrum's dispersion.", "check_against_measurements": {"summary": "Against measurements on deposited films, at their measured densities, this method's mean error, and its root-mean-square error in a change, were: Young's modulus 15% high and 31% (9 cases, and 4 with no value); index 31% high and 76% (10 cases, and 7 with no value); dielectric constant κ 4% low and 23% (13 cases, and 1 with no value). Over amorphous materials of all sorts, they were 1% high and 2% for 50 bond lengths, and 1% high and 13% for 53 coordination numbers. The index did no better than predicting no change. No formation energy or thermal conductivity was compared.", "properties": {"Young's modulus": {"bar": "missed, with an error in a change of 31%, against a bar of 22% and 143% for predicting no change", "least_change_taken_as_resolved": "37%"}, "dielectric constant κ": {"bar": "missed, with an error in a change of 23%, against a bar of 15% and 40% for predicting no change", "least_change_taken_as_resolved": "27%"}, "mean bond length": {"bar": "missed, with an error in a change of 2.7% among films, against a bar of 2% and 22% for predicting no change", "least_change_taken_as_resolved": "4%"}, "mean coordination number": {"bar": "missed, with an error in a change of 13% (15% among films), against a bar of 10% and 69% for predicting no change", "least_change_taken_as_resolved": "17%"}}, "failed": {"refractive index": "an error in a change of 76%, against a bar of 3.5% and 18% for predicting no change"}}, "atoms_in_the_cell": {"H": 24, "N": 22, "Si": 69}, "density_g_per_cm3": 2.312, "youngs_modulus_gpa": 111.915, "mean_coordination": 3.747, "mean_bond_length_angstrom": 2.096, "formation_energy_ev_per_atom": -0.216, "pressure_gpa": 2.176, "static_dielectric_constant": 11.122, "refractive_index": 3.193, "bulk_modulus_gpa": 74.846, "shear_modulus_gpa": 44.738, "electronic_dielectric_constant": 8.705, "hse06_gap_between_levels_at_gamma_ev": 0.656, "failures": [], "structure_from_the_learned_potential": {"cubic_cell_side_angstrom": 11.77, "positions_angstrom": {"H": [[5.375, 2.202, 5.46], [8.124, 4.36, 11.216], [4.531, 0.137, 6.285], [0.847, 7.931, 0.158], [10.034, 0.155, 2.773], [6.043, 8.593, 9.024], [3.351, 10.524, 5.32], [5.957, 7.599, 11.039], [8.412, 8.124, 8.926], [4.631, 1.677, 8.035], [7.17, 3.596, 4.482], [7.815, 3.972, 7.308], [9.663, 7.751, 10.931], [3.047, 1.421, 3.095], [6.067, 3.503, 11.409], [10.017, 3.373, 7.126], [6.58, 5.719, 0.409], [7.658, 8.508, 1.054], [6.774, 3.875, 9.163], [6.575, 2.032, 8.798], [9.14, 10.367, 1.041], [7.761, 6.3, 6.604], [10.563, 5.16, 10.953], [1.704, 2.518, 11.638]], "N": [[7.878, 2.361, 1.092], [9.728, 1.504, 5.377], [9.082, 10.527, 5.342], [7.046, 6.783, 2.814], [4.925, 10.04, 10.956], [6.971, 3.229, 3.559], [10.513, 8.699, 6.675], [5.161, 2.281, 1.734], [7.079, 0.332, 6.108], [8.958, 7.936, 4.545], [6.99, 9.6, 3.601], [4.006, 11.615, 1.276], [6.61, 10.93, 1.319], [5.888, 0.945, 11.103], [11.15, 11.4, 7.132], [6.802, 9.339, 6.399], [7.931, 0.528, 3.443], [8.481, 0.661, 9.869], [6.204, 11.181, 8.698], [7.656, 9.931, 10.653], [8.699, 10.473, 8.01], [5.284, 0.188, 3.735]], "Si": [[4.243, 7.746, 1.655], [2.436, 7.857, 9.923], [1.829, 4.082, 2.622], [5.533, 0.741, 5.401], [4.313, 0.964, 2.526], [1.978, 5.452, 10.292], [6.336, 6.102, 7.016], [10.65, 8.041, 5.088], [6.767, 0.833, 9.595], [8.847, 7.087, 9.892], [5.813, 5.855, 1.943], [8.69, 6.637, 3.401], [3.302, 5.886, 7.184], [11.075, 1.255, 6.487], [3.406, 8.172, 7.822], [0.861, 9.231, 4.205], [5.471, 3.601, 2.829], [0.848, 6.12, 3.09], [1.356, 4.091, 0.351], [8.974, 3.299, 0.065], [3.643, 3.885, 4.159], [8.895, 10.735, 9.706], [10.02, 2.671, 4.028], [11.437, 8.648, 0.758], [5.941, 5.089, 9.106], [10.236, 5.916, 8.466], [5.481, 8.237, 6.693], [11.393, 2.346, 8.588], [10.807, 4.691, 0.587], [11.301, 0.424, 2.074], [6.154, 9.83, 9.798], [1.58, 0.819, 11.165], [8.122, 2.152, 2.805], [7.935, 9.269, 4.998], [1.916, 10.83, 5.528], [3.364, 2.433, 8.069], [9.921, 10.268, 6.843], [0.672, 9.25, 9.26], [8.489, 0.357, 5.066], [5.333, 11.339, 0.243], [11.486, 7.772, 7.759], [3.695, 4.53, 9.045], [1.213, 4.854, 6.649], [0.397, 2.265, 3.206], [1.661, 7.554, 6.379], [10.613, 6.698, 1.874], [1.014, 10.962, 7.681], [6.68, 11.191, 3.012], [9.748, 1.79, 10.235], [11.558, 5.882, 5.1], [2.514, 10.876, 0.755], [10.912, 10.13, 10.752], [1.203, 1.28, 5.144], [4.727, 5.529, 5.398], [1.628, 1.13, 8.892], [7.15, 10.804, 7.288], [4.462, 7.673, 4.693], [9.538, 4.838, 4.681], [11.15, 0.537, 11.569], [7.814, 9.907, 0.604], [9.125, 4.55, 6.922], [0.306, 4.585, 8.798], [6.034, 8.226, 3.11], [2.534, 7.738, 3.391], [0.724, 10.248, 2.137], [3.607, 9.038, 11.538], [6.259, 2.264, 0.402], [2.512, 2.964, 5.962], [6.803, 6.41, 10.758]]}}, "structure_relaxed_by_dft": {"cubic_cell_side_angstrom": 11.77, "positions_angstrom": {"H": [[5.268, 2.177, 5.47], [8.064, 4.285, 11.118], [4.542, 0.058, 6.318], [0.797, 7.931, 0.146], [9.989, 0.188, 2.644], [6.036, 8.582, 9.028], [3.34, 10.612, 5.282], [5.991, 7.575, 11.146], [8.314, 8.035, 8.907], [4.686, 1.808, 7.984], [7.16, 3.582, 4.524], [7.865, 3.902, 7.334], [9.676, 7.794, 10.899], [3.038, 1.435, 3.126], [6.001, 3.478, 11.386], [10.128, 3.461, 7.035], [6.681, 5.625, 0.401], [7.73, 8.504, 1.072], [6.727, 3.879, 9.177], [6.571, 2.06, 8.85], [9.169, 10.428, 1.032], [7.736, 6.208, 6.62], [10.429, 5.313, 10.928], [2.646, 1.785, 0.009]], "N": [[7.856, 2.417, 1.106], [9.724, 1.522, 5.377], [9.063, 10.539, 5.365], [7.046, 6.778, 2.787], [4.955, 9.994, 10.986], [6.938, 3.185, 3.617], [10.492, 8.711, 6.69], [5.173, 2.235, 1.766], [7.07, 0.346, 6.112], [8.941, 7.95, 4.567], [6.985, 9.587, 3.615], [3.997, 11.553, 1.309], [6.62, 10.909, 1.339], [5.899, 0.912, 11.135], [11.143, 11.42, 7.121], [6.783, 9.355, 6.422], [7.929, 0.518, 3.445], [8.504, 0.68, 9.908], [6.226, 11.187, 8.731], [7.68, 9.939, 10.668], [8.699, 10.489, 8.032], [5.277, 0.166, 3.753]], "Si": [[4.24, 7.682, 1.648], [2.423, 7.865, 9.902], [1.721, 4.107, 2.474], [5.508, 0.719, 5.42], [4.29, 0.924, 2.541], [1.886, 5.487, 10.372], [6.289, 6.096, 6.999], [10.637, 8.077, 5.095], [6.781, 0.84, 9.629], [8.873, 7.063, 9.893], [5.829, 5.84, 1.942], [8.691, 6.669, 3.398], [3.258, 5.926, 7.196], [11.069, 1.288, 6.509], [3.361, 8.23, 7.788], [0.84, 9.259, 4.185], [5.465, 3.568, 2.848], [0.797, 6.129, 3.087], [1.158, 3.931, 0.182], [8.971, 3.335, 0.068], [3.562, 3.941, 4.077], [8.918, 10.759, 9.728], [10.009, 2.689, 4.031], [11.415, 8.699, 0.74], [5.882, 5.089, 9.101], [10.245, 5.918, 8.438], [5.458, 8.251, 6.687], [11.425, 2.354, 8.602], [10.75, 4.815, 0.54], [11.304, 0.471, 2.034], [6.178, 9.821, 9.817], [1.817, 0.72, 11.14], [8.105, 2.151, 2.82], [7.922, 9.275, 5.026], [1.897, 10.859, 5.509], [3.375, 2.496, 8.029], [9.918, 10.286, 6.857], [0.674, 9.296, 9.269], [8.484, 0.369, 5.076], [5.334, 11.305, 0.272], [11.487, 7.808, 7.785], [3.615, 4.584, 9.081], [1.182, 4.872, 6.645], [0.379, 2.285, 3.209], [1.619, 7.591, 6.358], [10.565, 6.769, 1.874], [1.014, 10.987, 7.667], [6.675, 11.176, 3.028], [9.789, 1.821, 10.246], [11.535, 5.907, 5.105], [2.537, 10.724, 0.754], [10.949, 10.232, 10.76], [1.191, 1.304, 5.144], [4.665, 5.557, 5.383], [1.679, 1.133, 8.875], [7.151, 10.822, 7.307], [4.429, 7.707, 4.698], [9.511, 4.853, 4.66], [11.33, 0.661, 11.539], [7.846, 9.909, 0.62], [9.126, 4.559, 6.896], [0.316, 4.587, 8.815], [6.013, 8.227, 3.097], [2.492, 7.739, 3.414], [0.704, 10.274, 2.136], [3.651, 8.943, 11.536], [6.233, 2.257, 0.412], [2.503, 2.999, 5.922], [6.81, 6.388, 10.773]]}}, "run_times": ["melt and quenches on learned NEPs in LAMMPS, and an anneal on PET-MAD-S 1.6, 6 runs (115 atoms): 2,818 to 2,961 s each on 4 vCPUs (Intel Xeon).", "r²SCAN+rVV10 relaxation in VASP, 6 runs (115 atoms): 483 to 1,259 s each on 16 vCPUs (AMD EPYC, Intel Xeon).", "r²SCAN response to a field in VASP, 4 runs (115 atoms): 987 to 3,382 s each on 16 vCPUs (AMD EPYC, Intel Xeon).", "r²SCAN+rVV10 force constants in VASP, with no result: 710 s on 16 vCPUs (AMD EPYC).", "r²SCAN+rVV10 elastic constants in VASP, 6 runs (115 atoms): 956 to 1,716 s each on 16 vCPUs (AMD EPYC).", "HSE06 levels in VASP, 4 runs (115 atoms): 85 to 176 s each on 16 vCPUs (AMD EPYC, Intel Xeon).", "r²SCAN optical spectrum in VASP, 4 runs (115 atoms): 357 to 639 s each on 16 vCPUs (AMD EPYC, Intel Xeon).", "r²SCAN+rVV10 force constants in VASP, 3 runs (115 atoms): 488 to 1,039 s each on 16 vCPUs (AMD EPYC, Intel Xeon)."]}